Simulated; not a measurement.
{"film": "amorphous In–Ga oxide (In:Ga = 3:1)", "defect": "an oxygen vacancy", "method": "Plane-wave PAW DFT in VASP 6.6.1, with the potentials In_d, Ga_d_GW, Zn, O and H, at 450 eV, in a periodic amorphous cell of about 72 metal atoms, made self-consistent at the one k-point (¼, ¼, ¼). Each run begins with a rough one in PBEsol, which in a charged cell gives a BRMIX warning, as it starts from neutral atoms. Every run is a single point at a structure that r²SCAN relaxed in our DFT code, in a cell that a learned potential had quenched. A defect's structure is a minimum from a search about one site. It needn't be the lowest there, nor its charge the stable one. The cell has one defect for about 100 O, and a uniform background cancels any charge. Its O are matched to the perfect film's by the least movement, which also names any vacant site, and a distance from the defect is from the nearest of that site and its H. r²SCAN and LAK are meta-GGAs, and HSE06 is a screened hybrid. A hyperfine coupling, as ESR or ENDOR sees it, is between the cell's one unpaired electron and a nucleus, with the atoms at rest, scalar relativity and no spin–orbit coupling. It has an isotropic (Fermi contact) part and a dipolar one, and its principal values include both. The core's polarisation is included for O, and left out for the metals. The nuclear g-factors are 5.586 for ¹H, −0.758 for ¹⁷O, 1.231 for ¹¹⁵In, 1.344 for ⁶⁹Ga and 0.350 for ⁶⁷Zn, from PySCF's table. An atom's spin is that within its own sphere, so the atoms' spins add up to less than one, and H's small sphere holds only about 37% of a neutral H atom's. The spread is the share of the atoms over which the spin lies, by the participation ratio of their spins' sizes. The pattern's standard deviation is that in field of all the ESR lines together, resolved splittings included, from the couplings of all the cell's In, Ga and H, taken as those isotopes, over all directions, at a g of 2 and in a much greater field. It isn't one line's width, and where one nucleus gives most of it, ESR may see separate lines. In, Ga and Zn count as bonded to O within 2.65, 2.35 and 2.5 Å, and to H within 2.45, 2.2 and 2.25, and H to O within 1.3.", "film's_making": "The film is modelled by 8 cubic, periodic and stoichiometric cells of 180 atoms, with no surface and no hydrogen of their own. A learned potential cooled each from a melt, at 10 K/ps from 1,900 to 700 K, at no pressure. r²SCAN relaxed the cells to zero pressure, though a cube keeps a shear stress of about 1 GPa, and aged them: it put a vacancy (neutral, and +2) or a proton at each O, or a hydride beside each metal atom, relaxed, undid that and relaxed again, and kept any form that was over 0.04 eV lower with no O–O or metal–metal bond. A wider search can still find lower ones. A sputtered or ALD film isn't made so, and its structure may differ.", "known_errors": "Such a form is almost never the stable one, and many sites have none. Of about 2,100, 99% lay over the mean of the two neighbouring charges in HSE06, and a neutral H atom by 1.7 to 3.2 eV. In eight small radicals in r²SCAN, each element's largest principal values were on average within 3% of those of PySCF with all electrons. In another, whose spin lies in a p orbital of O, r²SCAN's isotropic part there was 50% too large, and HSE06's 4%. At a Zn with spin in its d shell, the core's term that is left out can exceed the isotropic coupling. In six defects' cells in r²SCAN, four k-points moved the largest isotropic coupling by at most 3%, though in three the gap closed, so a larger cell, which wasn't tried, might not hold the electron so. LAK's and HSE06's values are at r²SCAN's structure, and would differ at their own. No second code has repeated a film.", "lab_check": "Against the largest principal values at ten nuclei, of interstitial Zn in ZnSe, H in CaF₂, muonium in MgO and the radicals ZnH, GaO and InO, HSE06's median miss was 5%, with eight within 30%, which passes our bars of 15% and three quarters. r²SCAN's was 5%, and LAK's 6%. But the only Ga and In among them, in GaO and InO, were 46 and 68% too small in HSE06, 30 and 44% in r²SCAN, and 10 and 12% in LAK. We found no measured coupling of a vacancy, or in a film.", "series": "Hyperfine couplings: oxygen vacancies in amorphous In–Ga oxide (In:Ga = 3:1)", "cell": {"name": "cell 3, site 142", "atoms_with_no_defect": "In54 Ga18 O108", "side_Å": 13.35, "film's_density_g/cm³": 6.51}, "charge": "+1", "metals_about_the_vacant_site_in_the_perfect_film": "InGa2", "atoms_within_4_Å_of_the_defect_or_described_below,_by_their_numbers_in_this_cell,_xyz_in_Å": "the vacant site: 0.00 0.00 0.00; Ga 70: -0.55 0.99 1.32; In 19: -1.62 0.40 -1.32; Ga 56: 1.97 0.81 -0.10; O 168: 1.24 0.73 1.67; O 98: -0.68 -1.25 -2.40; O 178: 2.13 0.01 -1.82; O 80: -0.21 1.67 -2.42; O 150: -1.45 -0.01 2.58; O 110: -2.84 -0.98 -0.27; O 169: 1.61 2.53 -0.51; Ga 63: -0.09 -2.79 -1.49; In 49: -2.23 -1.80 1.50; O 92: -0.87 2.76 1.59; O 137: -2.82 1.81 -0.24; O 148: -1.29 -3.16 -0.17; O 104: 1.60 -2.92 -0.89; In 52: 0.80 -0.01 -3.41; O 139: 3.49 -0.16 0.37; In 13: 3.26 -1.70 -1.26; In 46: 1.99 0.51 3.79; In 32: -4.58 1.30 -1.24", "about_this_form": ["A wider search in r²SCAN has since found a lower form at this site and charge."], "electrons": "one more than O²⁻, OH⁻, H⁻ and H₂ need", "spin's_spread": {"r²SCAN": 0.048, "LAK": 0.046, "HSE06": 0.043}, "atom_with_the_most_spin_in_its_sphere": {"r²SCAN": "Ga 70", "LAK": "Ga 70", "HSE06": "Ga 70"}, "nuclei,_which_are_any_H_and_the_atoms_with_the_most_spin_or_contact_density": [{"nucleus": "⁶⁹Ga of atom 70", "neighbours": "O at 1.82, 1.84 and 1.84 Å; nearest metal Ga at 2.90 Å", "from_the_defect_Å": 1.74, "in_the_perfect_film": "O at 1.82, 1.82, 1.83 and 1.84 Å; nearest metal Ga at 2.80 Å", "moved_from_there_Å": 0.26, "spin_in_s,_p_and_d": {"r²SCAN": "0.075 0.099 0.010", "LAK": "0.080 0.103 0.009", "HSE06": "0.079 0.103 0.012"}, "isotropic_coupling_MHz": {"r²SCAN": 1432, "LAK": 1514, "HSE06": 1474}, "principal_values_MHz": {"r²SCAN": [1365, 1366, 1563], "LAK": [1441, 1443, 1659], "HSE06": [1405, 1406, 1612]}}, {"nucleus": "¹⁷O of atom 168", "neighbours_(and_how_many_O_each_metal_has)": "Ga at 1.84 Å (3 O), Ga at 1.92 Å (4 O), In at 2.26 Å (6 O)", "from_the_defect_Å": 2.2, "in_the_perfect_film": "Ga at 1.82 Å (4 O), In at 2.13 Å (6 O), In at 2.28 Å (6 O)", "moved_from_there_Å": 0.68, "spin_in_s,_p_and_d": {"r²SCAN": "0.006 0.062 0.000", "LAK": "0.006 0.068 0.000", "HSE06": "0.006 0.060 0.000"}, "isotropic_coupling_MHz": {"r²SCAN": -50.1, "LAK": -52.7, "HSE06": -48.6}, "principal_values_MHz": {"r²SCAN": [-37.4, -37.8, -75.1], "LAK": [-39.9, -40.5, -77.7], "HSE06": [-35.8, -36.3, -73.6]}}, {"nucleus": "¹¹⁵In of atom 19", "neighbours": "O at 2.11, 2.12, 2.14, 2.19 and 2.20 Å; nearest metal Ga at 2.91 Å", "from_the_defect_Å": 2.12, "in_the_perfect_film": "O at 2.10, 2.13, 2.17, 2.18, 2.19 and 2.25 Å; nearest metal In at 3.09 Å", "moved_from_there_Å": 0.1, "spin_in_s,_p_and_d": {"r²SCAN": "0.016 0.027 0.018", "LAK": "0.015 0.030 0.018", "HSE06": "0.021 0.031 0.018"}, "isotropic_coupling_MHz": {"r²SCAN": 450, "LAK": 396, "HSE06": 535}, "principal_values_MHz": {"r²SCAN": [406, 410, 533], "LAK": [348, 352, 486], "HSE06": [487, 490, 628]}}, {"nucleus": "¹⁷O of atom 137", "neighbours_(and_how_many_O_each_metal_has)": "In at 2.07 Å (5 O), In at 2.09 Å (6 O), In at 2.14 Å (5 O)", "from_the_defect_Å": 3.36, "in_the_perfect_film": "In at 2.04 Å (6 O), In at 2.07 Å (5 O), In at 2.13 Å (6 O)", "moved_from_there_Å": 0.13, "spin_in_s,_p_and_d": {"r²SCAN": "0.006 0.055 0.000", "LAK": "0.006 0.055 0.000", "HSE06": "0.006 0.055 0.000"}, "isotropic_coupling_MHz": {"r²SCAN": -48.2, "LAK": -49.2, "HSE06": -49.2}, "principal_values_MHz": {"r²SCAN": [-37.4, -37.7, -69.4], "LAK": [-39.2, -39.3, -69.0], "HSE06": [-38.1, -38.5, -71.0]}}, {"nucleus": "¹¹⁵In of atom 46", "neighbours": "O at 2.10, 2.13, 2.16, 2.26, 2.27 and 2.29 Å; nearest metal In at 3.13 Å", "from_the_defect_Å": 4.31, "in_the_perfect_film": "O at 2.10, 2.12, 2.13, 2.13, 2.22 and 2.42 Å; nearest metal In at 3.12 Å", "moved_from_there_Å": 0.22, "spin_in_s,_p_and_d": {"r²SCAN": "0.003 0.002 0.001", "LAK": "0.003 0.002 0.001", "HSE06": "0.003 0.002 0.001"}, "isotropic_coupling_MHz": {"r²SCAN": 103, "LAK": 84, "HSE06": 87}, "principal_values_MHz": {"r²SCAN": [99, 100, 111], "LAK": [80, 80, 91], "HSE06": [83, 84, 95]}}, {"nucleus": "¹¹⁵In of atom 32", "neighbours": "O at 2.09, 2.13, 2.19, 2.28, 2.36 and 2.38 Å; nearest metal In at 3.10 Å", "from_the_defect_Å": 4.92, "in_the_perfect_film": "O at 2.04, 2.11, 2.19, 2.24, 2.38 and 2.54 Å; nearest metal In at 3.09 Å", "moved_from_there_Å": 0.03, "spin_in_s,_p_and_d": {"r²SCAN": "0.003 0.002 0.000", "LAK": "0.003 0.002 0.000", "HSE06": "0.003 0.002 0.000"}, "isotropic_coupling_MHz": {"r²SCAN": 96, "LAK": 80, "HSE06": 84}, "principal_values_MHz": {"r²SCAN": [93, 94, 101], "LAK": [77, 78, 85], "HSE06": [82, 82, 89]}}], "ESR_pattern's_standard_deviation_mT": {"whole": {"r²SCAN": 76.2, "LAK": 74.9, "HSE06": 82.4}, "without_the_nucleus_that_adds_most": {"r²SCAN": 50.2, "LAK": 43.9, "HSE06": 57.5}}, "run_times": ["r²SCAN single point with spin, and hyperfine couplings, in VASP (179 atoms): 2,915 s on 16 vCPUs (AMD EPYC).", "LAK single point with spin, and hyperfine couplings, in VASP (179 atoms): 2,625 s on 16 vCPUs (Intel Xeon).", "HSE06 single point with spin, and hyperfine couplings, in VASP (179 atoms): 3,056 s on 32 vCPUs (Intel Xeon)."]}